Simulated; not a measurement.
{"title": "CH₃* + H* → CH₄(g), at two neighbouring rebonded atoms at a step's foot (Si–CH₃ and Ge–H) on otherwise H-covered Si(001)-2×1 with rebonded SB steps", "sort": "recombinative desorption", "process": "epitaxy on Si from the vapour, or its doping, pretreatment or contamination", "equation": "CH₃* + H* → CH₄(g)", "surface": "H-covered Si(001)-2×1 with rebonded SB steps: a strip of the top layer, three dimers long, that repeats every eight surface spacings. The steps cross its dimer rows, and the lower terrace's first atoms are bonded to their edges. Each dangling bond bears H, except at the reacting site. The site is two neighbouring rebonded atoms at a step's foot (Si and Ge), of which the first bears CH₃ and the second H. In the equation, * marks a group on the surface.", "series": [{"series": "recombinative desorption, as the face changes (reaction: CH₃* + H* → CH₄(g); crystal: Si; cover of the other sites: H; site's atoms: Si and Ge)", "what_changes": "the face", "here": "(001)-2×1 with rebonded SB steps, at two neighbouring rebonded atoms at a step's foot (Si–CH₃ and Ge–H)"}, {"series": "recombinative desorption, as the reaction changes (crystal: Si; face: (001)-2×1 with rebonded SB steps; cover of the other sites: H; site: two neighbouring rebonded atoms at a step's foot; site's atoms: Si and Ge)", "what_changes": "the reaction", "here": "CH₃* + H* → CH₄(g), at two neighbouring rebonded atoms at a step's foot (Si–CH₃ and Ge–H)"}, {"series": "recombinative desorption, as the site's atoms change (reaction: CH₃* + H* → CH₄(g); crystal: Si; face: (001)-2×1 with rebonded SB steps; cover of the other sites: H; site: two neighbouring rebonded atoms at a step's foot)", "what_changes": "the site's atoms", "here": "at two neighbouring rebonded atoms at a step's foot (Si–CH₃ and Ge–H)"}, {"series": "recombinative desorption, as the cover of the other sites changes (reaction: CH₃* + H* → CH₄(g); crystal: Si; face: (001)-2×1 with rebonded SB steps; at two neighbouring rebonded atoms at a step's foot (Si–CH₃ and Ge–H))", "what_changes": "the cover of the other sites", "here": "H"}, {"series": "recombinative desorption, as the site changes (reaction: CH₃* + H* → CH₄(g); crystal: Si; face: (001)-2×1 with rebonded SB steps; cover of the other sites: H; site's atoms: Si and Ge)", "what_changes": "the site", "here": "at two neighbouring rebonded atoms at a step's foot (Si–CH₃ and Ge–H)"}], "method": {"slab": "The slab has 7 atomic layers, and was built at the bulk's r²SCAN+rVV10 lattice constants. Its lowest two layers are held, as is the underside's ending of H. The top's reconstruction and cover were chosen, and weren't tested against others. For this record DFT relaxed all but the 128 held atoms of the slab's 299 (GeSi₂₀₃CH₉₄), in a periodic cell of 15.37 by 30.75 Å at 90° (4.73 nm²) that is 25 Å high.", "dft": "Plane-wave PAW DFT in our DFT code, with a cutoff of 510 eV (around which the plane waves fade out), the single k-point (0.25, 0.25), Gaussian smearing of 0.02 eV and a dipole correction. Each gas is one molecule in a box, at the same cutoff. Structures were converged on r²SCAN+rVV10's own forces, to 0.03 eV/Å unless a doubt says otherwise, by our optimiser, in which a learned potential only chooses the next point. Each energy is then a single point with a search for lower electronic states, magnetic ones included. The values in HSE06-D3(BJ), rev-vdW-DF2 and RPBE are such single points on r²SCAN+rVV10's structures, and not those methods' own minima or saddles. RPBE has no dispersion term, so can put a state that dispersion binds, as it does a large adsorbed molecule, far too high.", "search": "Paths were searched with the potential PET-MAD (PET-MAD-S 1.6, learned from r²SCAN without spin), with D3(BJ) added. From 1 choice of reacting atoms it relaxed 95 poses with the bonds half made, tried to climb from 1 of them to saddles, and drove the bonds from 10 other starts, and found 10 paths, repeats included. One of the lowest paths was then tried in DFT. Each saddle has a negative curvature in DFT, and was followed down on both sides. A lower path, or another reaction altogether, may exist.", "clusters": "A value “on a cluster” is the slab's in HSE06-D3(BJ), plus the named method's less HSE06-D3(BJ)'s on CH18GeSi8, which is cut from each structure around the reacting atoms, with H on its 14 cut bonds. A gas is its own cluster. Those runs are our DFT code's, all-electron and scalar-relativistic, with the functionals in x2c-TZVPPall with added diffuse functions, and with no counterpoise correction. CCSD(T) is on restricted Hartree–Fock orbitals, with a frozen core and frozen natural orbitals, in x2c-TZVPPall, and MP2 adds the step to x2c-QZVPPall with diffuse functions, without extrapolating. Whatever the cluster leaves out, such as most of a molecule's binding by dispersion, stays the hybrid's. As a test of the cut, the change from r²SCAN+rVV10 to HSE06-D3(BJ) in the barrier differs by 0.01 eV between cluster and slab, or 1% of that value.", "zero_point_terms": "They are harmonic, from the vibrations of 12 atoms at and around the reacting bonds, with all the others held. Each is for r²SCAN+rVV10's own states, and needn't suit a method whose value is between others."}, "known_errors": ["This sort of step missed our check against measurements. Against 6 measured barriers to the desorption of H₂ from Si, Ge and diamond, and of HCl and HBr from Ge, with zero-point terms added and the lowest of our mechanisms for each, r²SCAN+rVV10 was off by 0.33 eV on average (15% of their mean size), and too high in 4. On the same structures the error was 0.34 eV (15%) in HSE06-D3(BJ), 0.43 eV (19%) in rev-vdW-DF2, 0.49 eV (21%) in RPBE. Of 8 differences over 0.3 eV between those cases, r²SCAN+rVV10 had the right sign in 8, and was off by 0.63 eV (39%) on average. Most of the references rest on desorption peaks with an assumed prefactor, and are uncertain by about 15%. The largest misses, on diamond, are each for one mechanism. ", "In 94 random steps of this kind, a second search with two to four times the tries found a path more than 0.1 eV lower, or one with no barrier, in 6, where barriers averaged 1.0 eV. Six slower ones hadn't ended, and neither search can find a mechanism that wasn't among its routes.", "On our structures, mostly of non-metals, VASP's single points repeated 133 of r²SCAN+rVV10's barriers to 0.008 eV on average (1% of their mean size), and 159 reaction energies to 0.012 eV (1%). A finer k-mesh moved such values by under 0.01 eV on average (under 1%), and by 0.17 eV at most.", "Energies are electronic ones, extrapolated to no smearing, with no zero-point, thermal or entropy terms and no spin–orbit coupling. They hold for this slab and coverage, and the slab's size wasn't varied for this case."], "doubts": ["Some of these results are doubtful; see the notes after them."], "reacting_bonds": {"site_and_mechanism": "the two groups join and leave", "bonds_to_form": ["C296–H295"], "bonds_to_break": ["Si23–C296", "Ge24–H295"]}, "outcome": "One saddle was found on the path.", "values": [{"quantity": "barrier", "definition": "The energy of the saddle less that of the surface before the step.", "eV": {"r²SCAN+rVV10": 2.72, "CCSD(T) on a cluster": 3.03, "HSE06-D3(BJ)": 2.75, "rev-vdW-DF2": 2.49, "RPBE": 2.54, "ωB97M-V on a cluster": 3.05}, "agreement": "The slab's 3 methods with dispersion span 0.26 eV, or 10% of r²SCAN+rVV10's value.", "zero_point_term_to_add_eV": {"r²SCAN+rVV10": -0.11}}, {"quantity": "reverse barrier", "definition": "The energy of the saddle less that of the path's end.", "eV": {"r²SCAN+rVV10": 1.08, "CCSD(T) on a cluster": null, "HSE06-D3(BJ)": 1.11, "rev-vdW-DF2": 0.93, "RPBE": 1.12, "ωB97M-V on a cluster": null}, "agreement": "The slab's 3 methods with dispersion span 0.18 eV, or 17% of r²SCAN+rVV10's value.", "zero_point_term_to_add_eV": {"r²SCAN+rVV10": -0.13}}, {"quantity": "reaction energy", "definition": "The energy of the products apart less that of the surface before the step. It's negative where the step releases energy. The surface after is the lowest of 3 relaxed forms.", "eV": {"r²SCAN+rVV10": 1.78, "CCSD(T) on a cluster": null, "HSE06-D3(BJ)": 1.81, "rev-vdW-DF2": 1.69, "RPBE": 1.34, "ωB97M-V on a cluster": null}, "agreement": "The slab's 3 methods with dispersion agree on the sign, and span 0.12 eV, or 7% of r²SCAN+rVV10's value. RPBE, without dispersion, has the same sign as r²SCAN+rVV10.", "zero_point_term_to_add_eV": {"r²SCAN+rVV10": 0.01}}, {"quantity": "reaction energy before anything leaves", "definition": "The energy of the path's end less that of the surface before the step.", "eV": {"r²SCAN+rVV10": 1.64, "CCSD(T) on a cluster": null, "HSE06-D3(BJ)": 1.64, "rev-vdW-DF2": 1.56, "RPBE": 1.42, "ωB97M-V on a cluster": null}, "agreement": "The slab's 3 methods with dispersion agree on the sign, and span 0.08 eV, or 5% of r²SCAN+rVV10's value. RPBE, without dispersion, has the same sign as r²SCAN+rVV10.", "zero_point_term_to_add_eV": {"r²SCAN+rVV10": 0.02}}, {"quantity": "desorption energy of what leaves", "definition": "The energy of the products apart less that of the path's end. It includes the surface's relaxation afterwards, and no barrier to it was searched for.", "eV": {"r²SCAN+rVV10": 0.14, "CCSD(T) on a cluster": null, "HSE06-D3(BJ)": 0.17, "rev-vdW-DF2": 0.13, "RPBE": -0.08, "ωB97M-V on a cluster": null}, "agreement": "The slab's 3 methods with dispersion agree on the sign, and span 0.04 eV, or 29% of r²SCAN+rVV10's value. RPBE, without dispersion, has the opposite sign to r²SCAN+rVV10.", "zero_point_term_to_add_eV": {"r²SCAN+rVV10": -0.01}}], "rate_constants": {"about": "log₁₀ of rates in s⁻¹ over one saddle at one site, by harmonic transition-state theory. Each takes its method's energies, and r²SCAN+rVV10's quantum vibrations of the atoms that the zero-point terms cover, with those under 50 cm⁻¹ raised to that. The spread is that of the methods with dispersion. It isn't the whole error, since tunnelling, other paths, anharmonic motion and the other atoms' entropy are left out. None is given where a barrier is too low for the theory, or from a molecule that the method binds by under 3kT. They haven't been checked against measurements, and aren't rates of growth or etching.", "tables": [{"of": "From the surface before the step over the saddle.", "rates": [{"celsius": 400, "log10_per_second": {"r²SCAN+rVV10": -6.6, "CCSD(T) on a cluster": -8.8, "HSE06-D3(BJ)": -6.8, "rev-vdW-DF2": -4.8, "RPBE": -5.2, "ωB97M-V on a cluster": -9.0}, "spread_in_decades": 4.2}, {"celsius": 600, "log10_per_second": {"r²SCAN+rVV10": -2.0, "CCSD(T) on a cluster": -3.7, "HSE06-D3(BJ)": -2.2, "rev-vdW-DF2": -0.6, "RPBE": -0.9, "ωB97M-V on a cluster": -3.9}, "spread_in_decades": 3.3}, {"celsius": 800, "log10_per_second": {"r²SCAN+rVV10": 0.9, "CCSD(T) on a cluster": -0.6, "HSE06-D3(BJ)": 0.7, "rev-vdW-DF2": 2.0, "RPBE": 1.8, "ωB97M-V on a cluster": -0.7}, "spread_in_decades": 2.7}, {"celsius": 1000, "log10_per_second": {"r²SCAN+rVV10": 2.9, "CCSD(T) on a cluster": 1.6, "HSE06-D3(BJ)": 2.7, "rev-vdW-DF2": 3.8, "RPBE": 3.6, "ωB97M-V on a cluster": 1.6}, "spread_in_decades": 2.2}]}]}, "notes": ["CCSD(T) on a cluster gave no energy for the path's end and the surface after the step. A closed shell or a doublet on the cluster can't stand for the slab's spin.", "ωB97M-V on a cluster gave no energy for the path's end and the surface after the step. A closed shell or a doublet on the cluster can't stand for the slab's spin."], "states": {"about": "All of these are r²SCAN+rVV10's, unless a key names another method. An atom's number is its place in the cell, and a bonded neighbour is any atom within about 1.3 times the sum of the covalent radii, which at a saddle can be a mere contact. Energies count from the surface before the step, with any arriving gas far away. An imaginary wavenumber is from DFT's curvature along a direction that the optimiser's model gave, so its size is a lower limit. Stiff vibrations are the harmonic ones above 1300 cm⁻¹, of the atoms around the reacting bonds alone. Bader's charges are left out where their basins were doubtful, and on a slab with covalent bonds between like atoms, where their signs can mislead. Löwdin's are on another scale, and are too positive by the electrons that their orbitals miss, as their mean shows. Atoms' moments are Hirshfeld's. A slab's gap and edges are those of the whole thin slab at its k-points, surface states and underside included, so they aren't the material's own. Those points omit Γ, so they can overstate even the slab's gap, and serve only to compare states. Where a molecule has no bound empty level, its LUMO is a state of its box. The dipole is the whole cell's, and is positive where its positive end is on top.", "in_order": [{"state": "the surface before the step", "is": "a minimum", "energy_eV": 0.0, "lengths_Å": {"C296–H295": 3.8, "Si23–C296": 1.88, "Ge24–H295": 1.54}, "stiff_vibrations_per_cm": [1445, 1447, 2046, 3015, 3103, 3107], "bonded_neighbours_Å": {"Si23": "C296 1.88, Si55 2.38, Si54 2.40, Si27 2.52", "Ge24": "H295 1.54, Si55 2.43, Si56 2.44, Si28 2.55", "H295": "Ge24 1.54", "C296": "H299 1.09, H298 1.09, H297 1.09, Si23 1.88"}, "loewdin_charges_e": {"Si23": 0.39, "Ge24": 0.04, "H295": -0.02, "C296": -0.73, "mean of all atoms": 0.04}, "gap_eV": {"r²SCAN+rVV10": 1.42, "HSE06-D3(BJ)": 1.85}, "band_edges_from_the_vacuum_eV": {"r²SCAN+rVV10": {"highest_filled": -5.25, "lowest_empty": -3.83}, "HSE06-D3(BJ)": {"highest_filled": -5.48, "lowest_empty": -3.63}}, "dipole_e_Å": 0.58}, {"state": "the path's start", "is": "a minimum", "energy_eV": 0.0, "lengths_Å": {"C296–H295": 3.81, "Si23–C296": 1.88, "Ge24–H295": 1.54}}, {"state": "the saddle", "is": "a saddle", "energy_eV": 2.72, "lengths_Å": {"C296–H295": 1.36, "Si23–C296": 2.13, "Ge24–H295": 1.97}, "angles_deg": {"Si23–C296–H295": 79, "Ge24–H295–C296": 175}, "imaginary_wavenumber_per_cm": 1181, "stiff_vibrations_per_cm": [1362, 1427, 1459, 2765, 3039, 3123], "bonded_neighbours_Å": {"Si23": "C296 2.13, Si55 2.35, Si54 2.43, Si27 2.50", "Ge24": "Si55 2.44, Si56 2.52, Si28 2.60", "H295": "C296 1.36", "C296": "H298 1.09, H297 1.09, H299 1.12, H295 1.36, Si23 2.13"}, "loewdin_charges_e": {"Si23": 0.33, "Ge24": -0.2, "H295": 0.18, "C296": -0.7, "mean of all atoms": 0.04}, "gap_eV": {"r²SCAN+rVV10": 1.35, "HSE06-D3(BJ)": 1.74}, "dipole_e_Å": 0.72}, {"state": "the path's end", "is": "a minimum", "energy_eV": 1.64, "lengths_Å": {"C296–H295": 1.09, "Si23–C296": 4.12, "Ge24–H295": 3.39}, "bonded_neighbours_Å": {"Si23": "Si55 2.37, Si54 2.38, Si27 2.51", "Ge24": "Si55 2.44, Si56 2.44, Si28 2.58", "H295": "C296 1.09", "C296": "H298 1.09, H297 1.09, H299 1.09, H295 1.09"}, "loewdin_charges_e": {"Si23": 0.04, "Ge24": -0.03, "H295": 0.18, "C296": -0.64, "mean of all atoms": 0.04}, "moments_muB": {"cell": 0.0, "Si23": 0.57, "Ge24": -0.52}, "gap_eV": {"r²SCAN+rVV10": 1.04, "HSE06-D3(BJ)": 1.38}, "dipole_e_Å": 0.49}, {"state": "the surface after the step", "is": "a minimum", "bonded_neighbours_Å": {"Si23": "Si55 2.37, Si54 2.38, Si27 2.51", "Ge24": "Si55 2.43, Si56 2.44, Si28 2.58"}, "loewdin_charges_e": {"Si23": 0.04, "Ge24": -0.03, "mean of all atoms": 0.04}, "moments_muB": {"cell": 0.0, "Si23": -0.58, "Ge24": 0.53}, "gap_eV": {"r²SCAN+rVV10": 1.03, "HSE06-D3(BJ)": 1.36}, "band_edges_from_the_vacuum_eV": {"r²SCAN+rVV10": {"highest_filled": -5.07, "lowest_empty": -4.04}, "HSE06-D3(BJ)": {"highest_filled": -5.23, "lowest_empty": -3.88}}, "dipole_e_Å": 0.46}, {"state": "the leaving gas", "is": "a molecule of CH₄", "lengths_Å": {"C296–H295": 1.09}, "bonded_neighbours_Å": {"H295": "C296 1.09", "C296": "H299 1.09, H297 1.09, H298 1.09, H295 1.09"}, "loewdin_charges_e": {"H295": 0.21, "C296": -0.65, "mean of all atoms": 0.04}, "homo_lumo_gap_eV": {"r²SCAN+rVV10": 9.74, "HSE06-D3(BJ)": 10.18}}]}, "structures": {"about": "Positions in Å of the reacting groups and the atoms that hold them, with the vacuum along +z. The slab is periodic in its plane, so two bonded atoms may be printed a cell apart. The minima and saddles are r²SCAN+rVV10's.", "the path's start": "Si23 7.70 10.61 13.78; Ge24 11.51 10.62 13.77; Si27 7.75 13.12 13.57; Si28 11.47 13.16 13.57; Si54 5.77 9.88 12.56; Si55 9.57 9.84 12.52; Si56 13.48 9.87 12.55; H295 11.50 10.11 15.22; C296 7.71 9.98 15.55; H297 7.68 8.89 15.56; H298 8.61 10.31 16.08; H299 6.84 10.36 16.09", "the saddle": "Si23 7.89 10.66 13.59; Ge24 11.36 10.57 14.00; Si27 7.78 13.16 13.55; Si28 11.45 13.13 13.58; Si54 5.80 9.86 12.63; Si55 9.71 9.85 12.34; Si56 13.37 9.87 12.65; H295 9.68 10.26 14.98; C296 8.46 10.08 15.56; H297 8.67 9.04 15.82; H298 8.70 10.76 16.38; H299 7.34 10.11 15.58", "the path's end": "Si23 7.69 10.65 13.69; Ge24 11.52 10.62 13.78; Si27 7.75 13.15 13.56; Si28 11.48 13.19 13.57; Si54 5.75 9.87 12.55; Si55 9.58 9.81 12.54; Si56 13.48 9.86 12.55; H295 10.13 12.27 16.40; C296 9.40 12.03 17.18; H297 9.47 10.97 17.41; H298 9.61 12.62 18.07; H299 8.40 12.25 16.82"}, "notes_on_the_results": {"doubts": ["A further relaxation, which began with an unpaired electron on each lone dangling bond, lowered the path's end by 0.09 eV in r²SCAN+rVV10, and the values use that form. The way to it wasn't calculated, and any other state with two such bonds may be too high by about as much."]}, "run_times": ["relaxations with the learned potential PET-MAD and D3(BJ) (299 atoms): 53 s on 8 vCPUs (Intel Xeon).", "search for the step's paths with the learned potential PET-MAD and D3(BJ) (299 atoms): 4,237 s on 16 vCPUs (Intel Xeon).", "r²SCAN+rVV10 relaxation in our DFT code, with the learned potential PET-MAD choosing the steps, 6 runs (294 to 301 atoms): 285 to 1,605 s each on 16 vCPUs (AMD EPYC, Intel Xeon).", "a run of our DFT code that needed more memory, 14 runs (294 to 299 atoms): 146 to 656 s each on 16 vCPUs (AMD EPYC, Intel Xeon).", "r²SCAN+rVV10 single point in our DFT code, with a search for lower electronic states, 10 runs (294 to 299 atoms): 310 to 1,373 s each on 32 vCPUs (AMD EPYC, AMD EPYC 9755, Intel Xeon).", "r²SCAN+rVV10 search for saddles and their ends in our DFT code, with the learned potential PET-MAD choosing the steps (299 atoms): 3,777 s on 16 vCPUs (AMD EPYC).", "r²SCAN+rVV10 relaxation in our DFT code, with the learned potential PET-MAD choosing the steps (294 atoms): 1,014 s on 32 vCPUs (Intel Xeon).", "r²SCAN+rVV10 relaxation of a molecule in our DFT code, with the learned potential PET-MAD choosing the steps (5 atoms): 31 s on 8 vCPUs (Intel Xeon).", "r²SCAN+rVV10 single point of a molecule in our DFT code, with a search for lower electronic states (5 atoms): 40 s on 8 vCPUs (Intel Xeon).", "rev-vdW-DF2 single point of a molecule in our DFT code, with a search for lower electronic states (5 atoms): 23 s on 8 vCPUs (Intel Xeon).", "RPBE single point of a molecule in our DFT code, with a search for lower electronic states (5 atoms): 13 s on 8 vCPUs (Intel Xeon).", "HSE06-D3(BJ) single point of a molecule in our DFT code, with a search for lower electronic states (5 atoms): 23 s on 8 vCPUs (Intel Xeon).", "rev-vdW-DF2 single point in our DFT code, with a search for lower electronic states (299 atoms): 231 s on 32 vCPUs (AMD EPYC).", "RPBE single point in our DFT code, with a search for lower electronic states (299 atoms): 242 s on 16 vCPUs (AMD EPYC).", "HSE06-D3(BJ) single point in our DFT code, with a search for lower electronic states (299 atoms): 50 s on one H100.", "rev-vdW-DF2 single points on 3 structures in our DFT code, with a search for lower electronic states (299 atoms): 2,164 s on 32 vCPUs (Intel Xeon).", "RPBE single points on 3 structures in our DFT code, with a search for lower electronic states (299 atoms): 1,881 s on 16 vCPUs (AMD EPYC).", "HSE06-D3(BJ) single points on 3 structures in our DFT code, with a search for lower electronic states (299 atoms): 3,303 s on 32 vCPUs (AMD EPYC).", "r²SCAN+rVV10 force constants by finite differences in our DFT code, 4 runs (294 to 299 atoms): 3,512 to 26,342 s each on 16 vCPUs (Intel Xeon, Intel Xeon 6975P-C).", "r²SCAN+rVV10 force constants by finite differences in our DFT code (5 atoms): 130 s on 8 vCPUs (Intel Xeon).", "single points of a molecule or a capped cluster in HSE06-D3(BJ), ωB97M-V, r²SCAN+rVV10, in a triple-zeta basis, in our DFT code, 3 runs (5 to 28 atoms): 4 to 65 s each on 8 vCPUs (AMD EPYC, Intel Xeon).", "CCSD(T) of a molecule or a capped cluster in a triple-zeta basis, with MP2 in a quadruple-zeta one, in our DFT code, 2 runs (28 atoms): 241 to 279 s each on 32 vCPUs (Intel Xeon).", "CCSD(T) of a molecule or a capped cluster in a triple-zeta basis, with MP2 in a quadruple-zeta one, in our DFT code (5 atoms): 7 s on 8 vCPUs (AMD EPYC)."]}